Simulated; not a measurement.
{"formula": "CaCd5O6", "space_group": "C2/m", "property": "refractive index and optical absorption", "method": {"name": "r²SCAN by independent particles, moved to HSE06's gap, without excitons, local fields, phonons or spin–orbit coupling", "program": "dft", "known_error": "In our tests on 54 crystals with direct gaps over 1.2 eV, it missed the refractive index measured below the gap by 3% on average, while Abbe numbers were about a quarter too high, and absorption near the edge was often only half the measured."}, "notes": ["The onsets share the error of HSE06's gap. In our tests on 31 oxides and halides of Zn, Cd, Ga, In, Ge, Sn or Sb, HSE06's gap was nearly always narrower than the measured one, by 0.55 eV on average.", "The remaining notes are on the crystal's structure and ground state.", "The gap of an oxide of Zn, Cd, In or tetravalent Sn in r²SCAN is often half the real one."], "caution": "Some of these results are doubtful; see the notes after them.", "values": {"refractive_index_at_long_wavelengths": 2.18, "electronic_permittivity": 4.77, "refractive_index_at_589_nm": 2.31, "birefringence_at_long_wavelengths": 0.002, "birefringence_at_589_nm": 0.002, "abbe_number": null, "onset_of_direct_absorption_at_1_per_μm_eV": 2.75, "onset_above_band_gap_eV": 1.17, "onset_of_direct_absorption_at_10_per_μm_eV": 3.18, "direct_absorption_at_589_nm_per_μm": 0.07, "efficiency_of_an_ideal_solar_cell_0.5_μm_thick_by_direct_absorption_percent": 5.7}, "structure": {"cell": {"a": 5.777, "b": 10.01, "c": 5.776, "beta": 109.4}, "sites": [["Ca", "2a", 0, 0, 0], ["Cd", "2d", 0, 0.5, 0.5], ["Cd", "4g", 0, 0.3336, 0], ["Cd", "4h", 0, 0.1685, 0.5], ["O", "4i", 0.2508, 0, 0.7475], ["O", "8j", 0.2492, 0.3325, 0.7509]], "relaxed_in": "r²SCAN", "starting_structure": "a calculated one from the Open Quantum Materials Database"}, "ground_state": {"method": "r²SCAN", "program": "dft", "energy_above_hull_meV_per_atom": 0, "magnetic_order": "none"}, "notes_on_the_results": {"notes": ["Every transition is moved up by 0.80 eV, which makes the least direct gap 1.70 eV, as in HSE06. The band gap in HSE06 is 1.57 eV, and without phonons nothing is absorbed between the two.", "The transition across r²SCAN's least direct gap, at Γ, is forbidden or nearly so: its Kane energy 2|p|²/m is under 0.01 eV. The first transition at that point whose mean Kane energy is 1 eV or more lies 1.07 eV higher.", "Direct absorption that is under 1 per μm, but can still matter in a thick piece, begins at the least direct gap of 1.70 eV.", "The polarisations' onsets lie close together: their spread, from where one reaches 1 per μm to where all do, is 0.03 eV.", "Up to 9 eV, the mean ε₂, smoothed by 0.1 eV, has a peak of 4.1 at 6.6 eV.", "Light of 589 nm lies above the direct gap, so the index there is the real part of a complex one, which we haven't tested and which can change fast with the wavelength. The mean index rises by 0.1391 from 656 to 486 nm, for an Abbe number of 9.4, which doesn't count, since the crystal absorbs at or near those wavelengths.", "Sunlight (AM1.5G) offers 26.4 mA/cm² above the band gap of 1.57 eV, of which a film 500 nm thick on a mirror, with no reflection at its front, absorbs 5.0 by direct transitions. With only the radiative loss of a perfect absorber with that gap, a film's efficiency would be 5.7%."]}, "run_times": {"this_property": ["HSE06 single point with band energies (12 atoms, 5×5×5 k-mesh, bands at 7 k-points): 24 s on 16 vCPUs (AMD EPYC).", "r²SCAN single point with independent-particle optics (12 atoms, 6×6×6 k-mesh, 113 bands, k·p interpolation between the k-points): 2.0 min on 4 vCPUs (Intel Xeon).", "r²SCAN single point with independent-particle optics (12 atoms, 6×6×6 k-mesh, 1 k-point for the optics, 21 empty bands): 21 s on 4 vCPUs (AMD EPYC).", "Together these used 16 vCPU-minutes."]}}